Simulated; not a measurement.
{"material": "amorphous SiO₂/largely crystalline HfO₂ with an oxide layer of 75% Mg and 25% Li", "family": "dipole layers between amorphous silica and largely crystalline hafnia", "design": {"dopant": "Mg", "codopant": "Li", "share": 25}, "added_cations_1e14_per_cm2": {"Li": 1.81, "Mg": 5.44}, "method": "Learned potentials made this structure. NEP89 quenched the two films, and PET-MAD relaxed them, and then, with every mass set to 25 u, melted the middle of the stack at 5000 K, held it at 3200 K for 4.5 ps, cooled it to 1400 K in 9 ps and then to 100 K, and relaxed it. r²SCAN at 500 eV (PAW, Γ point, dipole correction) then relaxed it for up to 12 steps, towards 0.12 eV/Å. Atoms tagged 0 stayed where the potentials put them, and those tagged 2 moved as one body. The undoped stacks' and crystalline oxides' values were calculated beforehand in the DFT code, with the same PAW files. A threshold shift is the vacuum step of a blank, which is the same stack with a layer of HfO₂, less this stack's.", "check_against_measurements": "This method missed its check: for six elements, differences between mean shifts were 0.32 V off, where 0.25 was allowed and predicting no change gives 0.44. That supports a large change's direction, and not its size. The other quantities are unchecked. No measured shift was compared for Li.", "limits": "There is no silicon channel, gate metal or fixed charge, and the layer was put at the interface by hand. The potentials have no explicit long-range electrostatics. PET-MAD's energies favour large dipoles more than r²SCAN's do, so it probably exaggerates differences between layers. The slab's free faces can set its gap. The melt's height is fixed by an assumed volume for each oxide, which the added thickness mostly repeats.", "note": "This is one small glass. Its step scatters from glass to glass by 0.6 to 1.2 V, depending on the layer, so only the mean of many is a prediction. A state's shares are as the DFT code divides it among the atoms, and another division would give other shares.", "zero_of_the_shifts": "The blank only adds HfO₂ to HfO₂, which should shift nothing, yet its vacuum step lies 0.26 ± 0.05 V from that of the stack with no layer, for an unknown cause. So the zero of these shifts is unsure by about that much, and those from the blank were mostly more negative than the measured ones.", "threshold_shift_of_all_cells_V": {"mean": -0.521, "standard_error": 0.086, "cells": 126, "mean_from_the_stack_with_no_layer": -0.262}, "r2SCAN": {"vacuum_step_hafnia_less_silica_eV": -0.05, "slab_gap_eV": 4.338, "highest_filled_state_shares": {"Si": 0.0, "O": 0.95, "Hf": 0.05, "Li": 0.0, "Mg": 0.0}, "lowest_empty_state_shares": {"Si": 0.26, "O": 0.68, "Hf": 0.0, "Li": 0.03, "Mg": 0.02}, "threshold_shift_V": -1.816, "largest_force_left_eV_per_angstrom": 0.346, "dopants": {"Li": {"effective_coordination_number": 2.97, "oxygen_bond_angstrom": 1.966, "share_of_its_oxygens_on_Si": 1.0, "share_of_its_oxygens_on_Hf": 0.0}, "Mg": {"effective_coordination_number": 3.94, "oxygen_bond_angstrom": 1.974, "share_of_its_oxygens_on_Si": 0.75, "share_of_its_oxygens_on_Hf": 0.45}}, "Si_O_Si_bridges": 41, "oxygens_on_one_Si": 14, "O_O_bonds": 0}, "structure_from_the_learned_potentials": {"cell_angstrom": [10.5, 10.5, 28.0], "elements": "Si O O O O Si O Si O O O O O O O O Si O O O O Si Si O Si Si Si Si O O O O O O O O O Si O O O Si Si O O O Si O Si Si Si Si O O Si O O O O O O O Si Si O O Si Si O Si O O O O O O O Hf O O O O O O Hf Hf Hf Hf Hf Hf Hf O O Hf Hf Hf Hf Hf Hf Hf Hf Hf Hf O O O O O Hf O O O Hf O O Hf O O O O O O O O O O O O O Hf O O Hf O O O O O Hf O O O O O O O Li Li O Mg O Mg Mg O Mg O O Mg Mg", "tags": "000001100110010111111111100010001000000110111110011101001001010011111110221112121112121112222121111112212212211121221112221222122211222211122112111111111111111", "positions_angstrom": [[9.438, 1.567, 7.46], [3.667, 6.087, 7.619], [10.252, 8.343, 5.839], [7.912, 2.169, 7.613], [0.241, 3.894, 8.741], [0.894, 6.74, 11.381], [6.467, 2.944, 11.463], [0.986, 3.529, 7.367], [6.335, 0.138, 7.374], [8.417, 3.752, 12.868], [5.492, 0.519, 11.702], [3.45, 8.221, 9.142], [4.907, 9.695, 5.482], [1.257, 1.978, 10.855], [9.073, 8.654, 8.339], [1.924, 5.411, 15.082], [0.585, 8.154, 14.211], [0.103, 4.048, 14.109], [0.104, 5.308, 11.118], [4.667, 9.338, 13.698], [4.328, 6.614, 13.66], [6.533, 6.948, 10.891], [9.464, 2.956, 13.802], [0.807, 7.047, 13.021], [9.874, 4.815, 9.765], [6.342, 1.71, 7.729], [2.511, 9.424, 8.552], [1.383, 8.343, 6.043], [2.422, 6.516, 11.157], [2.467, 2.821, 7.49], [5.47, 8.047, 7.423], [5.261, 2.635, 6.913], [0.357, 1.445, 17.159], [9.355, 0.16, 6.679], [1.267, 4.969, 6.693], [10.402, 2.577, 6.604], [9.43, 6.233, 9.079], [3.481, 10.419, 5.894], [10.253, 1.352, 8.854], [1.682, 10.227, 9.664], [5.493, 6.703, 9.659], [2.72, 5.62, 6.373], [4.806, 0.441, 13.234], [7.003, 5.538, 11.494], [5.93, 1.697, 9.285], [6.093, 7.915, 12.146], [1.776, 3.937, 14.473], [7.583, 8.795, 6.094], [6.082, 9.27, 6.559], [5.406, 1.936, 10.79], [5.295, 7.808, 13.622], [9.238, 7.717, 9.625], [2.229, 6.995, 5.609], [9.887, 0.035, 11.168], [9.071, 9.065, 6.75], [2.196, 9.582, 5.324], [2.538, 3.912, 13.067], [1.453, 8.596, 7.649], [3.56, 4.339, 5.706], [7.817, 7.872, 10.424], [3.37, 10.364, 7.534], [0.006, 7.912, 10.622], [4.518, 7.212, 8.431], [3.714, 2.834, 6.393], [8.281, 10.145, 13.459], [8.596, 3.919, 10.204], [9.747, 0.085, 12.807], [7.621, 4.039, 11.501], [5.728, 1.206, 14.262], [0.504, 0.774, 10.175], [3.924, 2.452, 10.826], [3.457, 1.497, 5.463], [0.37, 9.917, 20.65], [3.874, 2.143, 20.858], [2.161, 6.053, 18.699], [10.289, 4.076, 16.862], [2.203, 0.758, 18.743], [7.372, 0.671, 22.238], [3.956, 6.467, 16.974], [7.368, 9.917, 20.651], [3.889, 1.046, 16.856], [5.6, 3.541, 19.072], [9.104, 3.571, 19.037], [5.62, 7.078, 22.669], [7.423, 5.032, 18.57], [3.872, 0.67, 22.237], [9.041, 2.465, 17.265], [7.373, 10.224, 18.452], [2.205, 7.585, 17.232], [2.121, 8.508, 21.134], [9.121, 3.262, 21.154], [9.119, 4.636, 22.623], [2.122, 1.821, 22.674], [9.232, 7.672, 17.478], [5.621, 8.508, 21.134], [0.325, 10.428, 18.576], [2.269, 2.273, 17.273], [5.596, 2.351, 17.433], [5.692, 7.494, 17.101], [3.906, 5.013, 18.524], [3.906, 10.14, 18.473], [7.37, 5.928, 22.248], [3.87, 5.928, 22.248], [5.712, 8.762, 18.758], [9.12, 7.077, 22.669], [5.619, 9.882, 22.601], [0.392, 6.53, 17.089], [2.119, 4.636, 22.623], [5.622, 3.26, 21.155], [5.612, 0.829, 18.792], [10.102, 1.63, 13.128], [3.247, 0.787, 13.401], [0.37, 5.927, 22.247], [5.673, 6.082, 18.687], [3.869, 4.668, 20.669], [0.372, 0.671, 22.237], [7.246, 1.138, 16.852], [9.003, 0.906, 18.715], [0.368, 9.023, 17.225], [0.37, 4.669, 20.667], [5.62, 4.636, 22.622], [7.371, 4.67, 20.668], [2.353, 8.696, 18.934], [0.371, 2.146, 20.858], [9.124, 9.88, 22.602], [2.12, 7.077, 22.667], [3.922, 8.959, 16.776], [3.871, 7.391, 20.852], [0.37, 7.391, 20.85], [9.121, 8.507, 21.134], [8.752, 2.408, 15.128], [9.166, 6.155, 18.906], [2.123, 3.26, 21.154], [9.122, 1.82, 22.676], [7.37, 7.391, 20.851], [7.373, 2.146, 20.859], [3.965, 3.598, 17.1], [7.235, 3.65, 17.119], [0.356, 4.997, 18.572], [5.624, 1.82, 22.676], [2.122, 9.883, 22.602], [2.002, 3.533, 18.897], [9.022, 8.875, 19.056], [3.866, 9.916, 20.649], [1.891, 8.361, 15.139], [1.969, 2.616, 15.33], [2.575, 2.641, 9.642], [7.016, 9.653, 11.746], [6.288, 7.784, 14.911], [8.038, 8.563, 14.82], [7.529, 6.504, 17.027], [10.483, 5.536, 15.465], [7.452, 1.001, 14.89], [0.31, 9.596, 13.507], [2.807, 5.863, 12.99], [9.732, 7.567, 14.987], [7.759, 9.06, 16.76], [3.225, 9.91, 15.107], [2.578, 2.195, 12.233]]}, "structure_after_r2SCAN": {"cell_angstrom": [10.5, 10.5, 28.0], "elements": "Si O O O O Si O Si O O O O O O O O Si O O O O Si Si O Si Si Si Si O O O O O O O O O Si O O O Si Si O O O Si O Si Si Si Si O O Si O O O O O O O Si Si O O Si Si O Si O O O O O O O Hf O O O O O O Hf Hf Hf Hf Hf Hf Hf O O Hf Hf Hf Hf Hf Hf Hf Hf Hf Hf O O O O O Hf O O O Hf O O Hf O O O O O O O O O O O O O Hf O O Hf O O O O O Hf O O O O O O O Li Li O Mg O Mg Mg O Mg O O Mg Mg", "tags": "000001100110010111111111100010001000000110111110011101001001010011111110221112121112121112222121111112212212211121221112221222122211222211122112111111111111111", "positions_angstrom": [[9.438, 1.567, 7.46], [3.667, 6.087, 7.619], [10.252, 8.343, 5.839], [7.912, 2.169, 7.613], [0.241, 3.894, 8.741], [0.833, 6.912, 11.521], [6.499, 2.986, 11.443], [0.986, 3.529, 7.367], [6.335, 0.138, 7.374], [8.293, 3.945, 12.972], [5.525, 0.55, 11.661], [3.45, 8.221, 9.142], [4.907, 9.695, 5.482], [1.318, 1.997, 10.825], [9.073, 8.654, 8.339], [1.957, 5.588, 14.822], [0.447, 8.463, 14.177], [0.042, 4.206, 14.08], [0.27, 5.408, 11.077], [4.332, 9.238, 13.39], [4.653, 6.444, 13.57], [6.53, 7.018, 10.884], [9.384, 3.115, 13.819], [0.316, 7.264, 13.062], [9.945, 4.858, 9.804], [6.342, 1.71, 7.729], [2.511, 9.424, 8.552], [1.383, 8.343, 6.043], [2.399, 6.921, 11.516], [2.467, 2.821, 7.49], [5.47, 8.047, 7.423], [5.261, 2.635, 6.913], [0.354, 2.016, 17.176], [9.355, 0.16, 6.679], [1.267, 4.969, 6.693], [10.402, 2.577, 6.604], [9.43, 6.233, 9.079], [3.481, 10.419, 5.894], [10.253, 1.352, 8.854], [1.702, 10.242, 9.654], [5.474, 6.724, 9.669], [2.72, 5.62, 6.373], [4.859, 0.332, 13.179], [6.995, 5.601, 11.448], [5.967, 1.698, 9.282], [6.16, 8.023, 12.13], [1.708, 4.082, 14.312], [7.583, 8.795, 6.094], [6.082, 9.27, 6.559], [5.442, 1.97, 10.776], [5.251, 7.862, 13.536], [9.24, 7.722, 9.616], [2.229, 6.995, 5.609], [9.903, 0.109, 11.115], [9.071, 9.065, 6.75], [2.196, 9.582, 5.324], [2.457, 3.999, 12.899], [1.453, 8.596, 7.649], [3.56, 4.339, 5.706], [7.81, 7.903, 10.376], [3.37, 10.364, 7.534], [0.002, 7.984, 10.579], [4.518, 7.212, 8.431], [3.714, 2.834, 6.393], [8.322, 10.199, 13.284], [8.698, 3.962, 10.323], [9.734, 0.268, 12.731], [7.617, 4.116, 11.53], [5.905, 0.682, 14.296], [0.542, 0.804, 10.154], [3.971, 2.518, 10.757], [3.457, 1.497, 5.463], [0.361, 10.591, 20.605], [3.865, 2.817, 20.813], [2.108, 6.724, 18.718], [10.385, 4.557, 16.817], [2.203, 1.411, 18.716], [7.364, 1.345, 22.194], [3.846, 7.056, 16.905], [7.359, 10.591, 20.607], [3.984, 1.743, 16.964], [5.598, 4.251, 19.049], [9.106, 4.223, 18.992], [5.611, 7.752, 22.625], [7.399, 5.702, 18.51], [3.863, 1.343, 22.192], [9.037, 3.027, 17.276], [7.363, 10.85, 18.448], [2.116, 8.204, 17.258], [2.112, 9.182, 21.09], [9.112, 3.935, 21.109], [9.11, 5.309, 22.579], [2.113, 2.495, 22.629], [9.24, 8.279, 17.331], [5.612, 9.182, 21.089], [0.347, 11.003, 18.526], [2.271, 2.873, 17.25], [5.584, 2.995, 17.505], [5.561, 8.085, 17.037], [3.839, 5.643, 18.487], [3.905, 10.798, 18.434], [7.361, 6.601, 22.204], [3.861, 6.602, 22.203], [5.687, 9.423, 18.619], [9.111, 7.751, 22.625], [5.61, 10.556, 22.556], [0.399, 7.042, 16.972], [2.11, 5.309, 22.578], [5.613, 3.934, 21.11], [5.616, 1.473, 18.89], [9.958, 1.843, 13.004], [3.401, 0.979, 13.409], [0.361, 6.601, 22.202], [5.608, 6.733, 18.607], [3.86, 5.342, 20.624], [0.363, 1.345, 22.193], [7.178, 1.788, 16.966], [9.008, 1.512, 18.717], [0.41, 9.596, 17.129], [0.361, 5.343, 20.623], [5.612, 5.31, 22.578], [7.362, 5.344, 20.623], [2.28, 9.39, 18.923], [0.362, 2.82, 20.814], [9.115, 10.554, 22.558], [2.111, 7.751, 22.623], [3.757, 9.587, 16.691], [3.862, 8.065, 20.808], [0.361, 8.065, 20.806], [9.112, 9.18, 21.09], [8.765, 2.546, 15.176], [9.163, 6.786, 18.78], [2.114, 3.934, 21.109], [9.113, 2.494, 22.631], [7.362, 8.065, 20.807], [7.364, 2.819, 20.815], [3.936, 4.242, 17.07], [7.27, 4.307, 17.078], [0.336, 5.592, 18.521], [5.615, 2.494, 22.632], [2.113, 10.556, 22.558], [2.01, 4.19, 18.862], [9.008, 9.485, 18.947], [3.857, 10.59, 20.605], [1.806, 8.518, 15.045], [2.008, 2.852, 15.265], [2.59, 2.703, 9.624], [7.157, 9.741, 11.726], [6.106, 8.172, 14.89], [7.878, 8.853, 14.723], [7.457, 7.229, 16.992], [10.599, 5.897, 15.367], [7.511, 1.011, 15.233], [0.414, 9.937, 13.48], [2.996, 5.892, 13.042], [9.612, 8.045, 15.053], [7.85, 9.818, 16.513], [3.028, 10.063, 14.845], [2.657, 2.265, 12.181]]}, "run_times": ["melt and quench of 2 cells with the learned potential PET-MAD, 64 runs (159 atoms): 2,486 to 4,878 s each on 4 vCPUs (AMD EPYC, Intel Xeon).", "r²SCAN relaxation, 127 runs (159 atoms): 87 to 1,360 s each on 16 vCPUs (AMD EPYC, Intel Xeon).", "HSE06 single point, 4 runs (159 atoms): 569 to 758 s each on 16 vCPUs (Intel Xeon)."]}